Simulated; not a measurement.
{"formula": "Ba", "space_group": "Im-3m", "property": "the elastic constants, and the bulk, shear and Young's moduli", "method": {"name": "small strains, starting from the crystal as relaxed in r²SCAN", "program": "our DFT code", "run_in": "r²SCAN", "as_run": ["Our DFT code strained the relaxed crystal, in r²SCAN."], "in_general": "The cell is strained slightly along each independent direction, its atoms are relaxed, and the elastic constants are read from the stresses, in the ground state's own method and magnetic order. The moduli are Hill's means for a dense polycrystal at 0 K. They say how a perfect crystal gives at first, and nothing of when it yields or breaks. Our DFT code, VASP or ABINIT gives the forces and stresses, and our own scripts fit the constants to them. Outside our DFT code they also relax the atoms, and they correct VASP's stress for its cutoff."}, "notes": ["Our DFT code strained the relaxed crystal, in r²SCAN."], "structure": {"cell": {"a": 5.067}, "sites": [["Ba", "2a", 0, 0, 0]], "relaxed_in": "r²SCAN", "starting_structure": "a measured one from the Crystallography Open Database"}, "values": {"bulk_modulus_in_GPa": 8, "shear_modulus_in_GPa": 6, "Young's_modulus_in_GPa": 14}, "notes_on_the_results": {"notes": ["Elastic constants in GPa (atoms relaxed under strains of about 2%): C₁₁ = 12.7, C₁₂ = 6.4, C₄₄ = 9.0.", "A polycrystal, by Hill's mean: bulk modulus 8.5 GPa, shear modulus 5.9 GPa, Young's modulus 14.4 GPa, Poisson's ratio 0.22."]}, "run_times": {"this_calculation": ["Our DFT code, r²SCAN relaxation in a fixed cell for the elastic constants, 2 runs (1 atom, 19×19×19 k-mesh, 1 step): 5 to 9 s each on 16 vCPUs (AMD EPYC)."]}}